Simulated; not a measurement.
{"formula": "Na4HgSe3", "space_group": "Cc", "property": "relaxed structure and formation energy", "method": {"name": "r²SCAN+rVV10", "program": "dft"}, "notes": ["A learned potential took the relaxation's first steps, and DFT finished it. No distortion of lower symmetry was looked for, except any that an order of spins or orbitals brings, so the crystal may be unstable against one.", "The values with spin–orbit coupling rest on a further run, with no atom moved. All the others leave it out.", "The hull is built from a list of measured and predicted phases of these elements, in the same method. Most of those were relaxed by a learned potential and then loosely by DFT, which in a few left the potential's cell as it was.", "A label such as Na1 counts that element's sites, in the structure's order.", "The formation energy is relative to bcc Na, solid Hg and trigonal Se.", "The gap in r²SCAN+rVV10 is typically 20 to 30% too narrow, by our tests."], "caution": "Some of these results are doubtful; see the notes after them.", "structure": {"cell": {"a": 14.759, "b": 7.005, "c": 9.568, "beta": 115.49}, "sites": [["Na", "4a", 0, 0.1551, 0], ["Na", "4a", 0.0657, 0.2928, 0.718], ["Na", "4a", 0.2201, 0.2265, 0.4833], ["Na", "4a", 0.3808, 0.2247, 0.8694], ["Hg", "4a", 0.2347, 0.3172, 0.1235], ["Se", "4a", 0.0665, 0.4849, 0.4592], ["Se", "4a", 0.2039, -0.0014, 0.2277], ["Se", "4a", 0.3972, 0.483, 0.1571]], "relaxed_in": "r²SCAN+rVV10", "before_relaxation": {"source": "a calculated one from the Alexandria database", "space_group": "Cc", "cell": {"a": 14.642, "b": 7.371, "c": 10.063, "beta": 114.66}, "sites": [["Na", "4a", 0, 0.1569, 0], ["Na", "4a", 0.0766, 0.2989, 0.719], ["Na", "4a", 0.1648, 0.169, 0.422], ["Na", "4a", 0.3902, 0.179, 0.8162], ["Hg", "4a", 0.2568, 0.3393, 0.134], ["Se", "4a", 0.0803, 0.4962, 0.4702], ["Se", "4a", 0.2079, 0.0146, 0.1951], ["Se", "4a", 0.4294, 0.4889, 0.2005]]}}, "values": {"formation_energy_eV_per_atom": -0.97, "energy_above_hull_meV_per_atom": 52, "cohesive_energy_eV_per_atom": 2.64, "band_gap_eV": 1.64, "gap_is_direct": true, "least_direct_gap_eV": 1.64, "density_g_per_cm3": 3.94, "volume_Å3_per_atom": 27.91, "magnetic_order": "none", "formation_energy_with_spin_orbit_eV_per_atom": -0.974, "band_gap_with_spin_orbit_eV": 1.61, "least_direct_gap_with_spin_orbit_eV": 1.61, "dimensions_of_bonding": 3, "is_polar": true, "nearest_neighbours_Å": {"Hg–Se": 2.56, "Na–Se": 2.78}, "neighbours": {"Na1 and Na3": "4 Se at 2.79 to 3.16 Å [NaSe₄, with angles of 93 to 140°]", "Na2": "4 Se at 2.78 to 3.00 Å [NaSe₄, with angles of 94 to 129°]", "Na4": "4 Se at 2.84 to 3.22 Å [NaSe₄ tetrahedron, uneven bonds, angles 102 to 116°]", "Hg": "3 Se (2 at 2.56 and 1 at 2.68 Å) [HgSe₃ trigonal plane]", "Se1 and Se2": "1 Hg at 2.56 to 2.68 Å and 5 Na at 2.78 to 3.06 Å", "Se3": "1 Hg at 2.56 Å and 6 Na at 2.83 to 3.22 Å"}, "shortest_distances_of_other_pairs_Å": {"Na–Na": 3.28, "Na–Hg": 3.34}, "lowest_mixture_of_other_formulas": [{"formula": "Na2HgSe2", "space_group": "Pbca", "share_of_atoms": 0.625, "formation_energy_eV_per_atom": -0.884, "structure_is_by_analogy": true}, {"formula": "Na2Se", "space_group": "Fm-3m", "share_of_atoms": 0.375, "formation_energy_eV_per_atom": -1.253, "structure_is_from": "the Materials Project"}], "energy_above_that_mixture_meV_per_atom": 52}, "notes_on_the_results": {"notes": ["The crystal's relaxation moved far from the starting structure.", "Through its 4 Se, each Na shares edges with 2 to 4 Na and 0 to 1 Hg, and corners with 9 to 13 Na (Na–Se–Na 88 to 174°) and 2 to 4 Hg. Through its 3 Se, Hg shares edges with 2 Na, and corners with 12 Na.", "No moments survive from a start with parallel spins.", "The band gap is direct, at Γ."], "on_the_method": {"known_error": "On compounds with a large volume per atom in our tests, it missed measured formation enthalpies by 0.06 eV per atom and volumes by 1.7% on average. Its competing phases and elements may have used any of our builds. Put on one zero, their energies agreed within 0.13 meV per atom in nine of ten, but about one magnetic run in fifty ended in another state."}}, "run_times": {"relaxation_and_ground_state": ["The learned potential PET-MAD, first guess at the structure, which DFT may not use (16 atoms): 17 s on 4 vCPUs (AMD EPYC).", "r²SCAN+rVV10 single point, 3 runs (16 atoms): from 17 s (16 k-points) to 33 s (100 k-points) on 4 vCPUs, summing to 83 s.", "r²SCAN+rVV10 relaxation (16 atoms, 30 k-points, 9 steps): 67 s on 4 vCPUs (Intel Xeon 6975P-C).", "r²SCAN+rVV10 single point with band energies, 2 runs (16 atoms, 30 k-points): 16 s (bands at 5 k-points) and 88 s (bands at 66 k-points) on 4 vCPUs (Intel Xeon 6975P-C).", "r²SCAN+rVV10+SOC single point with band energies (16 atoms, 16 k-points, bands at 11 k-points): 83 s on 4 vCPUs (Intel Xeon 6975P-C).", "Together these used 24 vCPU-minutes."]}}